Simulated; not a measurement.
{"formula": "K2Cu2ThS4", "space_group": "C2/m", "property": "dielectric response", "method": {"name": "r²SCAN perturbation theory, at 0 K", "program": "dft", "known_error": "In our tests against measurements, in r²SCAN, electronic permittivities over 5, in transition metals' compounds, were typically 16% too high (12 crystals), and static ones under 20 in those compounds were 13% off (10, mostly measured at room temperature)."}, "notes": ["In our tests on crystals that have gaps under 1.5 eV and no Pb or Bi, the electronic permittivity was up to 40% off.", "Our six compounds of Cu had electronic permittivities 15 to 38% too high.", "The indices and the reflectance, at normal incidence, hold well below the gap and above the vibrations, and the polarisability is by Clausius and Mossotti's relation. A single permittivity is a mean over directions, and the single index and the reflectance follow from the mean electronic permittivity. The principal indices are listed lowest first, and the birefringence is their spread.", "Tensors have x along a and y in the plane of a and b, and a Born tensor is that of the atom at its site's listed position, with a row for each direction of the field. An element's sites are numbered in the structure's order.", "The listed frequencies are harmonic, at Γ and transverse, with each degenerate set given once. Stability away from Γ wasn't calculated.", "The values leave out spin–orbit coupling.", "The remaining notes are on the crystal's structure and ground state.", "r²SCAN puts Cu's and Ag's filled d levels too high, so such a compound's gap is typically 0.6 to 1.1 eV too narrow, and can close."], "caution": "Some of these results are doubtful; see the notes after them.", "structure": {"cell": {"a": 14.533, "b": 4.013, "c": 7.617, "beta": 110.18}, "sites": [["K", "4i", 0.1378, 0, 0.566], ["Cu", "4i", 0.3185, 0, 0.012], ["Th", "2a", 0, 0, 0], ["S", "4i", 0.2028, 0, 0.1728], ["S", "4i", 0.4767, 0, 0.2376]], "relaxed_in": "r²SCAN", "starting_structure": "a measured one from the Crystallography Open Database"}, "values": {"static_permittivity": 10.9, "electronic_permittivity": 5.33, "ionic_permittivity": 5.6, "refractive_index": 2.31, "principal_refractive_indices": [2.018, 2.404, 2.478], "birefringence": 0.46, "reflectance_below_the_gap": 0.157, "electronic_polarisability_Å3_per_formula_unit": 29.4, "static_permittivity_tensor": [[12.4, 0, -0.43], [0, 12.5, 0], [-0.43, 0, 7.85]], "electronic_permittivity_tensor": [[6.14, 0, 0.01], [0, 5.78, 0], [0.01, 0, 4.07]], "born_charges_e": [{"site": "K", "mean": 1.29, "tensor": [[1.1, 0, 0.03], [0, 1.11, 0], [0.03, 0, 1.65]]}, {"site": "Cu", "mean": 0.53, "tensor": [[0.48, 0, -0.14], [0, 0.78, 0], [0.02, 0, 0.34]]}, {"site": "Th", "mean": 4.74, "tensor": [[6.26, 0, 0.39], [0, 5.77, 0], [-0.24, 0, 2.19]]}, {"site": "S1", "mean": -2.02, "tensor": [[-2.97, 0, -0.44], [0, -1.77, 0], [-0.2, 0, -1.3]]}, {"site": "S2", "mean": -2.17, "tensor": [[-1.73, 0, 0.35], [0, -3.0, 0], [0.27, 0, -1.78]]}], "infrared_active_frequencies_cm-1": [73, 73, 91, 99, 122, 135, 171, 187, 206, 208, 254, 272], "permittivity_that_each_adds": [0.12, 0.02, 0.01, 0.37, 0.07, 0.78, 1.33, 0.76, 0.67, 0.89, 0.3, 0.3], "other_optical_frequencies_cm-1": [73, 86, 92, 101, 116, 138, 201, 206, 229, 241, 275, 310], "highest_polar_longitudinal_frequency_cm-1": 308}, "ground_state": {"method": "r²SCAN", "program": "dft", "energy_above_hull_meV_per_atom": 1, "magnetic_order": "none"}, "notes_on_the_results": {"notes": ["The k-mesh may be coarse for the vibrations. It wasn't refined further, since a small error in their forces would change the static permittivity by under 4%.", "The least direct gap is only 1.30 eV in r²SCAN, whose gaps are usually too narrow, so the electronic permittivity and the figures that grow with it may be too large. In our tests r²SCAN's ε∞ was 7% above measurement in GaAs, but 29% in Cu₂O, whose band edge has d states.", "Of the 5.60 that the ions add to the mean permittivity, 1.33 comes from the vibration at 171 cm⁻¹ (kinetic energy 81% S), 0.89 from that at 208 cm⁻¹ (89% S and 11% Th) and 0.78 from that at 135 cm⁻¹ (85% K). The lowest vibration that adds 0.1 or more is at 73 cm⁻¹ (39% Cu, 25% K, 24% Th and 12% S), and adds 0.12. The polar vibrations' mean frequency, weighted by what each adds and taken over inverse squares, is 158 cm⁻¹.", "The lowest optical vibration's kinetic energy is 68% Cu, 16% K and 16% S, and the highest one's 99% S.", "The structure's symmetry forbids piezoelectricity."]}, "run_times": {"this_property": ["r²SCAN DFPT Γ-point phonons, permittivity and Born charges with their ground state (9 atoms, 108 k-points, further k-points of its own for the field's response): 35 s on 16 vCPUs (AMD EPYC)."]}}